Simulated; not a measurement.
{"step": "CH3CNCH3* → CH3NCCH2* + H*", "face": "IrSi(011)", "about": "Part of a network of reactions for the thermal atomic layer deposition of IrSi on itself. The slab was cut from the crystal at rev-vdW-DF2's lattice (a = 5.556, b = 3.295, c = 6.265 Å), and is 7.4 Å thick, with its lowest 50% of atoms held and Si outermost. In rev-vdW-DF2 it had the lowest surface energy, by only 1 to 3%, of 38 endings of 9 low-index faces that aren't polar, each in its smallest cell, at chemical potentials midway between those of the film's equilibria with its two neighbouring solids. In rev-vdW-DF2's tests of this slab with Cl, CO and an adatom, a finer k-mesh than the energies' moved an energy of adsorption by up to 0.03 eV (1.6%), and more held layers by 0.07 eV (4.1%), where the percentages are of those energies' mean size.", "method": "Plane-wave PAW DFT in our DFT code. rev-vdW-DF2 made the structures and vibrations, from starts that learned potentials proposed, and r²SCAN+rVV10, optB88-vdW and RPBE are single points on those structures. optB88-vdW is close kin to rev-vdW-DF2, so their agreement shows little, and RPBE has no dispersion, so it binds large fragments too weakly. A star marks what is adsorbed. Each fragment is alone in its cell on a clean face, where a film that grows is crowded and rough. Energies are electronic, with no zero-point energy unless they say so. The slab is Ir48Si48, with its lowest 48 atoms held, in a cell of 1.57 nm² by 25 Å, with a dipole correction. Its k-mesh is 2×2 shifted for structures and 2×2 shifted for energies, which are extrapolated from a Gaussian smearing of 0.2 eV. Each energy had a search for lower electronic states. rev-vdW-DF2's also tested for a magnet, and the other methods have spin only where it found one. Wavenumbers are with the slab held still, so by the reduced mass the stretch of a bond to one of its atoms is too low, by up to about half where that atom is much the lighter. Reactants and products are each at their lowest found, and apart, from runs that aren't among those timed here. Atoms count as bonded within 1.22 times the sum of their covalent radii plus 0.1 Å, and hollows of different stacking aren't told apart.", "search": "The learned potential PET-MAD began 18 scans and 40 guesses with the bonds half made, and refined the lowest, which it also tried at 24 other places. Another learned potential climbed from 32 copies of the lowest tops. DFT tried 3 of the lowest paths, and a lower one may exist. Moves between sites and conformers are taken to be faster than the step. One calculator jumped between all these structures, which is the likely cause of any warning on its trajectory's energy.", "known_errors": ["Against 15 barriers of small molecules on Ru, Rh, Ir and NiAl, derived from measurements (three are those of functionals that match molecular beams, one of them RPBE), the mean absolute error was 0.41 eV (46% of the mean size) in rev-vdW-DF2, 0.50 (55%) in r²SCAN+rVV10, 0.35 (39%) in optB88-vdW and 0.16 (18%) in RPBE. On average rev-vdW-DF2 put the 7 from the gas 0.56 eV (77%) too low, the 5 splittings on the surface 0.29 eV (31%) too low and the 3 recombinations 0.28 eV (22%) too high. In rev-vdW-DF2, 29 differences between them of over 0.2 eV (0.87 on average) were 58% off, and 86% had the right sign. So rev-vdW-DF2 missed our pass mark (0.2 eV and 25%, with differences under 50% off and 85% right in sign). RPBE met it. Trends between faces are barely tested. No measured case had a halogen, a precursor or a large ligand, or was on Mo or a silicide.", "A random 162 steps were searched again on PET-MAD alone, about three times as hard and from another seed. In rev-vdW-DF2 its top was over 0.1 eV lower (about 14% of a typical barrier) in 24, and that much higher in 11. Only 10 of the lower ones were converged saddles that lead to the products, and those were at most 0.5 eV lower.", "As a test of the program alone, VASP made r²SCAN+rVV10 single points on the same structures for 1099 steps of smaller fragments without spin. Its barriers differed from our DFT code's by a mean 0.004 eV (0.6% of their mean size), and by at most 0.03."], "outcome": "The top is a saddle that was converged on DFT's forces, with a negative curvature along its mode. DFT relaxations from its two sides gave the structures before and after it. Those could stop at 0.05 eV/Å, so either may be a shelf and no true minimum.", "top_above_the_reactants_eV": {"rev-vdW-DF2": 1.14, "r²SCAN+rVV10": 1.1, "optB88-vdW": 1.28, "RPBE": 1.34, "range": "0.24 eV, 20% of their mean size (0.18 eV without RPBE)"}, "reaction_energy_eV": {"rev-vdW-DF2": 0.34, "r²SCAN+rVV10": 0.14, "optB88-vdW": 0.49, "RPBE": 0.45, "range": "0.35 eV, 99% of their mean size (0.35 eV without RPBE)", "signs": "agree"}, "rates": {"about": "By transition-state theory, at kT/h over the highest in free energy of the top and the two sides, with no tunnelling, diffusion or count of equivalent paths. Where two fragments meet, a constant is per site, and is to be multiplied by both coverages. The adsorbate's atoms vibrate harmonically on a rigid slab, with imaginary modes and those under 50 cm⁻¹ raised to that, which understates the entropy of what is loosely bound.", "°C": [200, 300, 400], "forward": {"rev-vdW-DF2_zero_point_change_to_the_top_eV": -0.17, "rev-vdW-DF2_prefactor_over_the_top_at_300_°C_per_s": "1.7e+12", "log10_rate_constant_per_s": {"rev-vdW-DF2": [1.9, 3.7, 5.0], "r²SCAN+rVV10": [2.3, 4.1, 5.3], "optB88-vdW": [0.4, 2.5, 4.0], "RPBE": [-0.3, 1.9, 3.5], "range": [2.6, 2.2, 1.8], "range_without_RPBE": [1.9, 1.6, 1.3]}}, "backward": {"rev-vdW-DF2_zero_point_change_to_the_top_eV": -0.06, "rev-vdW-DF2_prefactor_over_the_top_at_300_°C_per_s": "7.9e+12", "log10_rate_constant_per_s": {"rev-vdW-DF2": [4.9, 6.4, 7.4], "r²SCAN+rVV10": [3.3, 5.0, 6.2], "optB88-vdW": [5.1, 6.5, 7.5], "RPBE": [3.9, 5.5, 6.7], "range": [1.8, 1.5, 1.3], "range_without_RPBE": [1.8, 1.5, 1.3]}}}, "in_rev-vdW-DF2": {"apart": {"CH3CNCH3*": "C to 1 Ir; N to 1 Si", "CH3NCCH2*": "C to 1 Si; C to 1 Ir and 2 Si; N to 1 Si", "H*": "H to 1 Ir"}, "along_the_path": {"before": {"eV_against_the_top_on_the_structures_mesh": -1.04, "parting_C1–H4_Å": 1.1, "bonded": "C to 1 Ir; N to 1 Si"}, "top": {"eV_against_the_top_on_the_structures_mesh": 0.0, "parting_C1–H4_Å": 1.71, "bonded": "H to 1 Ir; C to 1 Ir; N to 1 Si"}, "after": {"eV_against_the_top_on_the_structures_mesh": -0.18, "parting_C1–H4_Å": 2.64, "bonded": "H to 1 Ir; C to 1 Ir; N to 1 Si"}}, "at_the_top": {"bonds_to_the_slab_Å": {"H4–Ir(s)": [1.71], "C5–Ir(s)": [2.08], "N6–Si(s)": [1.77]}, "own_bonds_Å": {"C1–C5": 1.39, "C5–N6": 1.35, "N6–C7": 1.46}, "bader_charge_e": -0.66, "bader_charges_e": {"C1": -0.09, "C5": 0.35, "N6": -1.46, "C7": 0.34}, "work_function_eV": {"clean": 4.95, "with_it": 4.51}, "d_band_centre_of_the_bonded_atoms_when_clean_eV": -2.11, "largest_move_of_a_slab_atom_Å": 0.22, "wavenumbers_cm-1": "572i 82 144 164 219 254 294 349 407 544 617 680 758 893 945 1043 1087 1141 1170 1253 1371 1413 1429 1448 1490 2928 2989 3020 3031 3118", "structure_Å": "C1 0.00 0.00 2.12; H2 -0.28 -1.04 1.93; H3 0.34 0.23 3.13; H4 1.24 -0.17 0.95; C5 -0.52 1.00 1.31; N6 -0.49 2.32 1.60; C7 0.07 2.88 2.82; H8 -0.46 2.49 3.70; H9 -0.05 3.97 2.79; H10 1.14 2.64 2.91; Ir(s) 1.58 -0.33 -0.72; Ir(s) -1.08 0.62 -0.65; Si(s) -0.88 3.07 0.04"}}, "run_times": ["a search for a fragment's poses with the learned potential PET-MAD (106 atoms): 1,531 s on 16 vCPUs (Intel Xeon).", "a search for a step's saddles with the learned potential PET-MAD (106 atoms): 1,882 s on 16 vCPUs (Intel Xeon).", "rev-vdW-DF2 search for a saddle and its ends in our DFT code, with the learned potential PET-MAD choosing the steps (106 atoms): 1,005 s on 16 vCPUs (AMD EPYC).", "rev-vdW-DF2 relaxation of a slab in our DFT code (96 atoms): 55 s on 16 vCPUs (AMD EPYC).", "rev-vdW-DF2 single point on a slab in our DFT code, with a search for lower electronic states, 3 runs (96 to 106 atoms): 29 to 348 s each on 16 vCPUs (AMD EPYC, Intel Xeon).", "r²SCAN+rVV10 single point on a slab in our DFT code, with a search for lower electronic states, 2 runs (96 to 106 atoms): 116 to 711 s each on 16 vCPUs (AMD EPYC, Intel Xeon).", "optB88-vdW single point on a slab in our DFT code, with a search for lower electronic states, 2 runs (96 to 106 atoms): 31 to 41 s each on 16 vCPUs (AMD EPYC).", "RPBE single point on a slab in our DFT code, with a search for lower electronic states, 2 runs (96 to 106 atoms): 21 to 55 s each on 16 vCPUs (AMD EPYC).", "searches for saddles and their ends with a learned potential, and not DFT (106 atoms): 22 s on one shared H100.", "rev-vdW-DF2 force constants of an adsorbate by finite differences in our DFT code, 2 runs (106 atoms): 616 to 685 s each on 16 vCPUs (AMD EPYC)."]}